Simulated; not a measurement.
{"formula": "FeVTe2", "space_group": "Pmna", "property": "relaxed structure and formation energy", "method": {"name": "r²SCAN+rVV10", "program": "dft", "known_error": "On layered crystals in our tests, it missed measured formation enthalpies by 0.08 eV per atom and volumes by 1.9% on average. Its competing phases and elements may have used any of our builds. Put on one zero, their energies agreed within 0.13 meV per atom in nine of ten, but about one magnetic run in fifty ended in another state."}, "notes": ["A learned potential took the relaxation's first steps, and DFT finished it. No distortion of lower symmetry was looked for, except any that an order of spins or orbitals brings, so the crystal may be unstable against one.", "The values with spin–orbit coupling rest on a further run, with no atom moved and the spins started along c. All the others leave it out.", "The hull is built from a list of measured and predicted phases of these elements, in the same method. Most of those were relaxed by a learned potential and then loosely by DFT, which in a few left the potential's cell as it was.", "In our tests the cohesive energies of 22 transition metals missed by 0.4 eV per atom on average, and a compound carries its elements' errors in proportion.", "A label such as Te1 counts that element's sites, in the structure's order.", "The formation energy is relative to ferromagnetic bcc Fe, bcc V and trigonal Te.", "Its band edges weren't searched for again with spin–orbit coupling, so its gap with that may be too wide. Its two gaps alone don't show whether spin–orbit coupling has inverted the bands.", "r²SCAN+rVV10 can give a metal moments that are too large, or that the real one lacks, and can choose the wrong order.", "r²SCAN puts the magnetic metals Cr, Fe and Co too low in energy beside many of their compounds, so this crystal's energy above the hull may be too high."], "caution": "Some of these results are doubtful; see the notes after them.", "structure": {"cell": {"a": 8.192, "b": 7.273, "c": 6.369}, "sites": [["Fe", "4h", 0, 0.1178, 0.1254], ["V", "4e", 0.2951, 0, 0], ["Te", "4g", 0.25, 0.3099, 0.25], ["Te", "4h", 0, 0.2162, 0.7274]], "relaxed_in": "r²SCAN+rVV10", "before_relaxation": {"source": "a calculated one from the Open Quantum Materials Database", "space_group": "Pmna", "cell": {"a": 7.93, "b": 7.532, "c": 6.229}, "sites": [["Fe", "4h", 0, 0.1065, 0.1352], ["V", "4e", 0.2935, 0, 0], ["Te", "4g", 0.25, 0.3003, 0.25], ["Te", "4h", 0, 0.2129, 0.7287]]}}, "values": {"formation_energy_eV_per_atom": -0.343, "energy_above_hull_meV_per_atom": 67, "cohesive_energy_eV_per_atom": 4.06, "band_gap_eV": 0.0, "states_at_fermi_level_per_eV_per_atom": 0.12, "unenhanced_sommerfeld_coefficient_mJ_per_K2_per_mol_of_atoms": 0.29, "density_g_per_cm3": 6.34, "volume_Å3_per_atom": 23.72, "magnetic_order": "antiferromagnetic", "kind_of_order_is_decided_in_this_method": false, "net_moment_μB_per_formula_unit": 0.0, "formation_energy_with_spin_orbit_eV_per_atom": -0.336, "band_gap_with_spin_orbit_eV": 0.07, "dimensions_of_bonding": 2, "is_polar": false, "nearest_neighbours_Å": {"Fe–Fe": 2.34, "Fe–Te": 2.6, "Fe–V": 2.69}, "neighbours": {"Fe": "1 Fe at 2.34 Å, 4 Te (3 at 2.60 and 1 at 2.63 Å) and 4 V (2 at 2.69 and 2 at 3.04 Å)", "V": "4 Fe (2 at 2.69 and 2 at 3.04 Å), 6 Te (2 at 2.72, 2 at 2.78 and 2 at 3.37 Å) and 3 V (2 at 3.27 and 1 at 3.36 Å) [VTe₆ octahedron, uneven bonds, angles 80 to 104°]", "Te1": "2 Fe at 2.60 Å and 2 V at 2.78 Å", "Te2": "2 Fe at 2.60 and 2.63 Å and 4 V (2 at 2.72 and 2 at 3.37 Å)"}, "lowest_mixture_of_other_formulas": [{"formula": "VTe2", "space_group": "Pa-3", "share_of_atoms": 0.75, "formation_energy_eV_per_atom": -0.547, "structure_is_by_analogy": true}, {"formula": "Fe", "share_of_atoms": 0.25}], "energy_above_that_mixture_meV_per_atom": 67}, "notes_on_the_results": {"notes": ["The states at the Fermi level are averaged over about 0.1 eV. Its bands overlap so little that this average may be what gives it most of them, so they and the Sommerfeld coefficient are only rough.", "Through its 4 Te, Fe shares faces with 2 V, edges with 1 Fe and 2 V, and corners with 2 Fe (Fe–Te–Fe 115°) and 2 V. Through its 6 Te, V shares faces with 2 Fe and 2 V, edges with 2 Fe and 2 V, and corners with 2 Fe and 4 V (V–Te–V 117°).", "The strongest bonds, judged by their lengths, form layers, and the shortest contact between those is Te–Te at 4.01 Å.", "Another structure of this formula, one from Alexandria in space group P2_1/c, lies 19 meV per atom below the crystal. That structure has a formation energy of −0.361 eV per atom and 23.9 Å³ per atom, and is listed with 16 atoms in its primitive cell. On its own mesh of k-points, that structure's gap is 0.1 eV in r²SCAN+rVV10 (a full calculation may find another magnetic order, and a gap that differs by about 1 eV).", "The magnetic order is undecided, since the lowest states are too close to rank with confidence.", "Any gap is under 0.05 eV, as the valence and conduction bands touch or nearly do. They are at most 0.01 eV apart.", "Its bands, in r²SCAN+rVV10, touch or overlap only slightly, and that functional can close a real gap."]}, "run_times": {"relaxation_and_ground_state": ["The learned potential PET-OMat, first guess at the structure, which DFT may not use (16 atoms): 10 s on 4 vCPUs (AMD EPYC).", "r²SCAN+rVV10 single point, with its SCF unconverged (16 atoms, 36 k-points, spin-polarised): 5.8 min on 4 vCPUs (AMD EPYC).", "r²SCAN+rVV10 single point (16 atoms, 36 k-points, spin-polarised): 2.7 min on 16 vCPUs (AMD EPYC).", "r²SCAN+rVV10 relaxation, 8 runs (spin-polarised): from 31 s (16 atoms, 240 k-points, 2 steps) to 2.4 min (32 atoms, 75 k-points, 9 steps) on 16 vCPUs (AMD EPYC), summing to 9.4 min.", "r²SCAN+rVV10 single point (16 atoms, 96 k-points, light settings): 16 s on 4 vCPUs (AMD EPYC).", "r²SCAN+rVV10 single point, 52 runs (spin-polarised, light settings): from 9 s (16 atoms, 108 k-points) to 2.5 min (16 atoms, 96 k-points) on 16 vCPUs (AMD EPYC), summing to 30 min.", "r²SCAN+rVV10 single point with band energies, 3 runs (32 atoms, 120 k-points, spin-polarised): from 60 s (bands at 14 k-points) to 1.7 min (bands at 84 k-points) on 16 vCPUs (AMD EPYC), summing to 3.7 min.", "r²SCAN+rVV10 single point with density of states (32 atoms, 30 k-points, 240-point k-mesh for the density of states, spin-polarised): 2.5 min on 16 vCPUs (AMD EPYC).", "r²SCAN+rVV10+SOC single point with density of states (32 atoms, 30 k-points, 240-point k-mesh for the density of states): 50 min on 16 vCPUs (AMD EPYC).", "r²SCAN+rVV10+SOC single point with band energies (32 atoms, 30 k-points, bands at 12 k-points): 2.6 min on 16 vCPUs (AMD EPYC).", "Together these used 27 vCPU-hours."]}}